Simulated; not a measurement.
{"formula": "Gd3Fe5O12", "space_group": "Ia-3d", "property": "Mössbauer parameters", "of": {"nucleus": "155Gd"}, "method": {"name": "r²SCAN", "program": "dft", "known_error": "In our tests its isomer shifts missed 17 measured ones by 0.02 mm/s on average, of a range of 0.7."}, "notes": ["The parameters are for atoms at rest. Velocities are for the γ ray of 86.5 keV. They are calculated without the U, on the structure and in the magnetic order that r²SCAN+U gave. The coupling is eQVzz, for the ground level's tabulated quadrupole moment Q of +1270 mb (Stone, IAEA, INDC(NDS)-0833, 2021).", "The isomer shift is against a source in SmPd₃, from the density at the nucleus by a straight line that is fitted to the measured shifts of 17 sites. Thirteen of those sites are in closely related silicides, and none is in an oxide. In our tests on three metals, Vzz was 0.4 to 1.6 times the measured one.", "Spin–orbit coupling is left out, which can move the gradients at and beside Gd. In our tests it moved some heavy elements' by next to nothing, and Bi's in Bi₂Se₃ by over half.", "The gradients are those of the magnetic state, whose order, uneven filling of the orbitals or slight distortion can give a site a gradient or an asymmetry that the structure's symmetry forbids.", "Where the asymmetry is near 1, the signs and Vzz's axis say little.", "The remaining notes are on the crystal's structure and ground state.", "In our tests on oxides, the gap in r²SCAN with a U missed measured ones by 0.5 eV on average, and was about as often too wide as too narrow.", "r²SCAN+U can choose the wrong magnetic order, or give one to a crystal that really has none."], "structure": {"cell": {"a": 12.48}, "sites": [["Gd", "24c", 0.125, 0, 0.25], ["Fe", "16a", 0, 0, 0], ["Fe", "24d", 0.375, 0, 0.25], ["O", "96h", 0.0278, 0.0556, 0.65]], "relaxed_in": "r²SCAN+U (U = 2.5 eV on Fe)", "starting_structure": "a measured one from the Crystallography Open Database"}, "values": {"sites": {"Gd": {"isomer_shift_mm_per_s": 0.57, "quadrupole_coupling_mm_per_s": 3.41, "Vzz_1e21_V_per_m2": 7.75, "asymmetry": 0.86, "Vzz_axis": "along ⟨110⟩"}}}, "ground_state": {"method": "r²SCAN+U", "program": "dft", "energy_above_hull_meV_per_atom": 0, "magnetic_order": "ferrimagnetic"}, "notes_on_the_results": {"notes": ["No hyperfine field is given, since in our tests at Eu and Gd its contact part was 3 to 8 times the whole measured field."]}, "run_times": {"this_property": ["r²SCAN single point, 2 runs (80 atoms, spin-polarised): 24 s (3×3×3 k-mesh) and 29 s (4×4×4 k-mesh) on 16 vCPUs.", "r²SCAN single point with electric field gradients (80 atoms, 4×4×4 k-mesh, spin-polarised): 4.2 min on 16 vCPUs (Intel Xeon).", "Together these used 81 vCPU-minutes."]}}